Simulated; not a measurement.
{"title": "On LaCl₃(10-10), one La atom takes 2 THF", "sort": "ligand addition", "process": "A model of a step in thermal atomic layer etching. Materials and reagents are varied systematically, so this pair needn't be a known or workable etch.", "surface": "LaCl₃(10-10). The reacting atom is one of the top La atoms, chosen for its low coordination. It starts with 8 Cl as neighbours, of which no Cl is terminal.", "notation": "Each energy is that of its equation's right side less the left, so it's negative where energy is released. What isn't in square brackets is a gas. THF is tetrahydrofuran.", "series": [{"series": "On chlorides, heavier halides and chlorinated surfaces, a metal atom takes 2 THF", "what_changes": "the surface", "here": "LaCl₃(10-10)"}, {"series": "On LaCl₃(10-10), one La atom takes 2 of a neutral base", "what_changes": "the ligand", "here": "THF"}, {"series": "On LaCl₃(10-10), one La atom takes one THF after another", "what_changes": "their number", "here": 2}], "method": {"slab": "The slab was cut from the crystal, at r²SCAN+rVV10's lattice, as a stoichiometric and nonpolar one whose ending the learned potential PET-MAD chose. Both its sides were relaxed in r²SCAN+rVV10 before its lowest atoms were held. For this record DFT relaxed all but the 24 held atoms of the slab's 96 (La₂₄Cl₇₂), in a periodic cell of 14.92 by 15.09 Å at 60° (1.96 nm²) that is 32.5 Å high.", "dft": "Plane-wave PAW DFT in our DFT code, with a cutoff of 570 eV (around which the plane waves fade out), the Γ point alone, Gaussian smearing of 0.02 eV and a dipole correction. Each gas is one molecule in a box, at the same cutoff. Structures were converged on r²SCAN+rVV10's own forces, to 0.03 eV/Å unless a doubt says otherwise, by our optimiser, in which a learned potential only chooses the next point. Each energy is then a single point with a search for lower electronic states, magnetic ones included. The values in HSE06-D3(BJ), rev-vdW-DF2, RPBE and ωB97M-V are such single points on r²SCAN+rVV10's structures, and not those methods' own minima or saddles. RPBE has no dispersion term, so can put a state that dispersion binds, as it does a large adsorbed molecule, far too high.", "search": "Each changed surface was searched with the potential PET-MAD-S 1.6, learned from r²SCAN without spin, with D3(BJ) added, in 144 to 528 relaxations from random starts, short hot dynamics, ligands placed anew and hops of anions. Only forms in which every ligand is whole and bonded to the reacting atom, and no other metal atom has moved by over 1.6 Å, were counted. Those counts include a deeper search, from new starts and with more moves of anions, for the surface with 2 THF on its La atom and the surface without its La atom and 3 Cl. The vacancy was also searched without the limit on moves, which gained 0.1 eV at most. Molecules' shapes and spins were searched with the learned potential OrbMol-v2. DFT relaxed the lowest one or few of each, and its own lowest is given. A lower form may exist.", "crystal": "The bulk crystal is LaCl₃ in the space group P6_3/m, relaxed in r²SCAN+rVV10, with a 4×4×5 mesh of k-points."}, "known_errors": ["This sort of step hasn't been checked against measurements on surfaces.", "A search with twice the effort and another seed led DFT to a form of one of the changed surfaces over 0.1 eV lower in 11 of 46 repeated cases (by up to 1.33 eV). Those repeats were made without any deeper search. On halides, slabs with 1.5 to 2.1 times the atoms changed 12 cases' energies by 0.076 eV on average (2.1% of their mean size), and by at most 0.22. VASP, on the same structures and where it found the same total moments, changed 26 cases' energies by 0.035 eV on average (1.3% of their mean size), and by at most 0.18. A finer k-mesh changed 24 cases' energies by 0.007 eV on average (0.2% of their mean size), and by at most 0.08.", "With two or more ligands on the atom, one search alone can miss a far lower form. ", "Molecules and crystals passed our check of the changes between like cases, against measured or tabulated enthalpies, which include the vibrations that these energies lack. r²SCAN+rVV10's mean errors, with their shares of the enthalpies' mean size, were 0.17 eV (5%) for 19 sublimations of halides, 0.10 eV (9%) for 13 gaseous dimers and adducts, 0.31 eV (33%) for 9 gas reactions that each exchange two to four F for Cl (half of it from InF₃ alone) and 0.33 eV (35%) for 4 reactions that form gaseous acetylacetonates. In the first two groups its values mostly lie above the enthalpies. On r²SCAN+rVV10's structures the four shares were 4, 8, 50 and 52% in HSE06-D3(BJ); 11, 10, 39 and 46% in rev-vdW-DF2; 43, 42, 41 and 53% in RPBE; 4, 5, 35 and 24% in ωB97M-V.", "Energies are electronic ones, extrapolated to no smearing, with no zero-point, thermal or entropy terms and no spin–orbit coupling. They hold for this slab and coverage, and the slab's size wasn't varied for this case.", "These are differences between minima. No barrier was calculated, nor any decomposition of the ligands, and each gas is the one written molecule, though some would condense or form larger ones."], "values": [{"quantity": "energy to take up the last ligand", "definition": "[the surface with 1 THF on its La atom] + THF → [the surface with 2 THF on its La atom]", "eV": {"r²SCAN+rVV10": -0.54, "HSE06-D3(BJ)": -0.5, "rev-vdW-DF2": -0.46, "RPBE": 0.41, "ωB97M-V": -0.62}, "agreement": "The 4 methods with dispersion agree on the sign, and span 0.16 eV, or 30% of r²SCAN+rVV10's value. RPBE, without dispersion, has the opposite sign to r²SCAN+rVV10."}, {"quantity": "energy for the atom to leave with its ligands", "definition": "[the surface with 2 THF on its La atom] → [the surface without its La atom and 3 Cl] + LaCl₃(THF)₂", "eV": {"r²SCAN+rVV10": 4.3, "HSE06-D3(BJ)": 4.47, "rev-vdW-DF2": 3.84, "RPBE": 0.7, "ωB97M-V": 4.88}, "agreement": "The 4 methods with dispersion agree on the sign, and span 1.04 eV, or 24% of r²SCAN+rVV10's value. RPBE, without dispersion, has the same sign as r²SCAN+rVV10."}, {"quantity": "energy for the atom to leave as its plain halide", "definition": "[the starting surface] → [the surface without its La atom and 3 Cl] + LaCl₃", "eV": {"r²SCAN+rVV10": 4.93, "HSE06-D3(BJ)": 5.1, "rev-vdW-DF2": 4.51, "RPBE": 2.21, "ωB97M-V": 5.44}, "agreement": "The 4 methods with dispersion agree on the sign, and span 0.93 eV, or 19% of r²SCAN+rVV10's value. RPBE, without dispersion, has the same sign as r²SCAN+rVV10."}, {"quantity": "energy of the whole removal from this site", "definition": "[the starting surface] + 2 THF → [the surface without its La atom and 3 Cl] + LaCl₃(THF)₂", "eV": {"r²SCAN+rVV10": 2.51, "HSE06-D3(BJ)": 2.73, "rev-vdW-DF2": 2.24, "RPBE": 0.8, "ωB97M-V": 2.9}, "agreement": "The 4 methods with dispersion agree on the sign, and span 0.66 eV, or 26% of r²SCAN+rVV10's value. RPBE, without dispersion, has the same sign as r²SCAN+rVV10."}, {"quantity": "energy of the whole removal from the bulk crystal", "definition": "[one La atom's share of the bulk crystal] + 2 THF → LaCl₃(THF)₂", "eV": {"r²SCAN+rVV10": 1.07, "HSE06-D3(BJ)": 1.28, "rev-vdW-DF2": 0.92, "RPBE": 0.08, "ωB97M-V": 1.26}, "agreement": "The 4 methods with dispersion agree on the sign, and span 0.36 eV, or 34% of r²SCAN+rVV10's value. RPBE, without dispersion, has the same sign as r²SCAN+rVV10."}], "notes": ["In the search for the surface with 2 THF on its La atom, the learned potential met a form 0.53 eV below its own lowest, in which a ligand was no longer bonded to the reacting atom, and which DFT didn't calculate. That form was passed over, so the state may be metastable."], "states": {"about": "All of these are r²SCAN+rVV10's, unless a key names another method. An atom's number is its place in the cell, and a bonded neighbour is any atom within about 1.3 times the sum of the covalent radii. A slab's gap and edges are those of the whole thin slab at its k-points, surface states and underside included, so they aren't the material's own. Where a molecule has no bound empty level, its LUMO is a state of its box. The dipole is the whole cell's, and is positive where its positive end is on top. Numbers differ from state to state. Positions are those of the reacting atom, its ligands and their bonded neighbours, or of the atoms around a vacancy, with the vacuum along +z.", "each": [{"state": "the starting surface", "formula": "La₂₄Cl₇₂", "bonded_neighbours_Å": {"La22": "8 Cl at 2.87 to 3.00"}, "bonds_that_tie_it_to_the_surface_Å": {"La22": [2.87, 2.87, 2.89, 2.93, 2.95, 2.95, 3.0, 3.0]}, "bader_charges_e": {"La22": 2.14}, "gap_eV": {"r²SCAN+rVV10": 4.34, "HSE06-D3(BJ)": 5.71}, "band_edges_from_the_vacuum_eV": {"r²SCAN+rVV10": {"highest_filled": -8.01, "lowest_empty": -3.68}, "HSE06-D3(BJ)": {"highest_filled": -8.57, "lowest_empty": -2.87}}, "dipole_e_Å": -0.01, "positions_Å": "La22 11.19 1.09 16.20; Cl56 10.42 -1.09 14.37; Cl57 13.23 -1.09 16.48; Cl65 12.98 1.09 13.88; Cl75 10.42 3.28 14.37; Cl76 13.23 3.28 16.48; Cl77 8.31 1.09 15.90; Cl85 10.32 -1.09 17.85; Cl89 10.31 3.28 17.85"}, {"state": "the surface with 1 THF on its La atom", "formula": "La₂₄C₄H₈OCl₇₂", "other_starts_relaxed_by_dft_lie_higher_by_eV": [0.13, 0.14], "bonded_neighbours_Å": {"La22": "O97 2.48, 8 Cl at 2.94 to 3.05"}, "bonds_that_tie_it_to_the_surface_Å": {"La22": [2.94, 2.94, 2.95, 2.99, 3.03, 3.04, 3.04, 3.05]}, "ligands'_bonds_to_metal_atoms_Å": ["THF: O97–La22 2.48"], "rise_from_its_starting_place_Å": 0.2, "bader_charges_e": {"La22": 2.17, "O97": -1.13, "sum over the ligands": 0.06}, "gap_eV": {"r²SCAN+rVV10": 4.3, "HSE06-D3(BJ)": 5.71}, "dipole_e_Å": 0.63}, {"state": "the surface with 2 THF on its La atom", "formula": "La₂₄C₈H₁₆O₂Cl₇₂", "other_starts_relaxed_by_dft_lie_higher_by_eV": [0.0, 0.08, 0.08], "bonded_neighbours_Å": {"La22": "O97 2.54, O110 2.63, Cl77 2.92, Cl89 2.97, Cl85 3.01, Cl56 3.12, Cl57 3.13, Cl76 3.13, Cl75 3.18"}, "bonds_that_tie_it_to_the_surface_Å": {"La22": [2.92, 2.97, 3.01, 3.12, 3.13, 3.13, 3.18]}, "ligands'_bonds_to_metal_atoms_Å": ["THF: O97–La22 2.54", "THF: O110–La22 2.63"], "rise_from_its_starting_place_Å": 0.7, "bader_charges_e": {"La22": 2.22, "O97": -1.12, "O110": -1.11, "sum over the ligands": 0.08}, "gap_eV": {"r²SCAN+rVV10": 3.84, "HSE06-D3(BJ)": 5.58}, "band_edges_from_the_vacuum_eV": {"r²SCAN+rVV10": {"highest_filled": -6.62, "lowest_empty": -2.78}, "HSE06-D3(BJ)": {"highest_filled": -7.43, "lowest_empty": -1.85}}, "dipole_e_Å": 1.12, "positions_Å": "La22 10.99 1.08 16.90; Cl56 10.36 -0.99 14.65; Cl57 13.16 -1.14 16.48; Cl75 10.37 3.19 14.60; Cl76 13.14 3.32 16.49; Cl77 8.23 1.11 15.97; Cl85 10.40 -1.60 18.14; Cl89 10.30 3.72 18.07; O97 12.49 1.09 18.95; C98 13.16 -0.04 19.59; C99 14.63 0.36 19.60; C100 14.59 1.91 19.60; C101 13.11 2.23 19.61; H102 12.75 -0.12 20.60; H103 12.93 -0.93 19.03; H104 15.14 -0.05 20.47; H105 15.13 -0.01 18.71; H106 15.06 2.31 18.71; H107 15.09 2.34 20.47; H108 12.83 3.13 19.06; H109 12.70 2.28 20.62; O110 9.35 1.03 18.96; C111 9.81 1.28 20.31; C112 8.56 1.26 21.17; C113 7.74 0.18 20.48; C114 7.99 0.49 19.02; H115 10.34 2.23 20.31; H116 10.50 0.47 20.59; H117 8.79 1.04 22.21; H118 8.05 2.23 21.12; H119 8.12 -0.81 20.73; H120 6.68 0.21 20.72; H121 7.94 -0.38 18.37; H122 7.32 1.26 18.64"}, {"state": "THF", "formula": "C₄H₈O", "bader_charges_e": {"O1": -1.09}}, {"state": "the surface without its La atom and 3 Cl", "formula": "La₂₃Cl₆₉", "other_starts_relaxed_by_dft_lie_higher_by_eV": [0.01, 0.19, 0.56], "bonded_neighbours_Å": {"Cl55": "La13 2.77, La14 2.88", "Cl73": "La21 2.77, La20 2.88", "Cl63": "La17 2.80, La16 2.80", "Cl85": "La20 2.76, La16 2.98", "Cl81": "La14 2.76, La17 2.98", "La14": "Cl81 2.76, Cl54 2.85, Cl55 2.88, Cl59 2.89, Cl82 2.90, Cl56 2.90, Cl76 2.94", "La20": "Cl85 2.76, Cl61 2.85, Cl73 2.88, Cl84 2.89, Cl68 2.89, Cl70 2.90, Cl69 2.93", "La16": "9 Cl at 2.80 to 3.09"}, "gap_eV": {"r²SCAN+rVV10": 4.16, "HSE06-D3(BJ)": 5.48}, "dipole_e_Å": 0.16, "positions_Å": "La14 18.58 9.74 15.98; La16 22.20 16.32 14.21; La20 18.58 18.67 15.98; Cl55 17.50 12.23 15.02; Cl63 20.38 14.20 14.05; Cl73 17.50 16.18 15.02; Cl81 20.50 11.62 16.61; Cl85 20.50 16.79 16.61"}, {"state": "LaCl₃(THF)₂", "formula": "LaC₈H₁₆O₂Cl₃", "other_starts_relaxed_by_dft_lie_higher_by_eV": [0.14], "bonded_neighbours_Å": {"La1": "O5 2.51, O18 2.51, Cl4 2.64, Cl3 2.65, Cl2 2.67"}, "bader_charges_e": {"La1": 2.12, "Cl2": -0.74, "Cl3": -0.74, "Cl4": -0.74, "O5": -1.12, "O18": -1.12}, "homo_lumo_gap_eV": {"r²SCAN+rVV10": 5.32, "HSE06-D3(BJ)": 6.8}, "positions_Å": "La1 11.06 10.26 8.95; Cl2 9.58 9.36 10.97; Cl3 10.28 12.53 7.80; Cl4 13.13 8.73 8.37; O5 9.43 9.04 7.48; C6 9.26 7.63 7.81; C7 7.81 7.48 8.29; C8 7.18 8.86 8.03; C9 8.14 9.51 7.05; H10 10.01 7.38 8.57; H11 9.47 7.05 6.91; H12 7.31 6.70 7.73; H13 7.77 7.23 9.35; H14 7.15 9.44 8.96; H15 6.17 8.80 7.64; H16 7.97 9.17 6.03; H17 8.17 10.60 7.08; O18 12.24 11.62 10.69; C19 11.80 12.89 11.24; C20 11.12 12.49 12.54; C21 11.97 11.31 13.04; C22 12.76 10.85 11.81; H23 11.16 13.35 10.49; H24 12.69 13.51 11.41; H25 11.08 13.32 13.25; H26 10.10 12.16 12.33; H27 11.34 10.51 13.42; H28 12.65 11.62 13.83; H29 13.83 11.07 11.89; H30 12.63 9.80 11.57"}, {"state": "LaCl₃", "formula": "LaCl₃", "bonded_neighbours_Å": {"La1": "Cl3 2.58, Cl4 2.58, Cl2 2.58"}, "bader_charges_e": {"La1": 2.07, "Cl4": -0.69}}]}, "run_times": ["r²SCAN+rVV10 relaxation in our DFT code, with the learned potential PET-MAD choosing the steps, 16 runs (92 to 122 atoms): 38 to 267 s each on 16 vCPUs (AMD EPYC, Intel Xeon).", "r²SCAN+rVV10 single point in our DFT code, with a search for lower electronic states, 16 runs (92 to 122 atoms): 76 to 304 s each on 16 vCPUs (AMD EPYC, Intel Xeon).", "search for low forms with the learned potential PET-MAD and D3(BJ), 7 runs (92 to 122 atoms): 737 to 2,987 s each on 16 vCPUs (AMD EPYC, Intel Xeon).", "search for low forms with the learned potential PET-MAD and D3(BJ) (96 atoms): 1,406 s on 32 vCPUs (AMD EPYC).", "rev-vdW-DF2 single point in our DFT code, with a search for lower electronic states, 5 runs (92 to 122 atoms): 58 to 133 s each on 16 vCPUs (AMD EPYC, Intel Xeon).", "RPBE single point in our DFT code, with a search for lower electronic states, 5 runs (92 to 122 atoms): 40 to 119 s each on 16 vCPUs (AMD EPYC, Intel Xeon).", "HSE06-D3(BJ) single point in our DFT code, with a search for lower electronic states, 4 runs (92 to 109 atoms): 18 to 29 s each on one H200.", "ωB97M-V single point in our DFT code, with a search for lower electronic states, 2 runs (96 to 122 atoms): 46 to 61 s each on one H100.", "ωB97M-V single point in our DFT code, with a search for lower electronic states, 3 runs (92 to 109 atoms): 45 to 56 s each on one H200.", "HSE06-D3(BJ) single point in our DFT code, with a search for lower electronic states (122 atoms): 28 s on one H100.", "search for a molecule's low forms with the learned potential OrbMol-v2, 3 runs (4 to 30 atoms): 12 to 144 s each on 8 vCPUs (AMD EPYC).", "r²SCAN+rVV10 relaxation of a molecule in our DFT code, with the learned potential OrbMol-v2 choosing the steps, 4 runs (4 to 30 atoms): 16 to 150 s each on 16 vCPUs (AMD EPYC, Intel Xeon).", "r²SCAN+rVV10 single point of a molecule in our DFT code, with a search for lower electronic states, 2 runs (4 to 13 atoms): 38 to 41 s each on 8 vCPUs (AMD EPYC).", "rev-vdW-DF2 single point of a molecule in our DFT code, with a search for lower electronic states, 2 runs (4 to 13 atoms): 26 s each on 8 vCPUs (AMD EPYC).", "RPBE single point of a molecule in our DFT code, with a search for lower electronic states, 2 runs (4 to 13 atoms): 13 s each on 8 vCPUs (AMD EPYC).", "HSE06-D3(BJ) single point of a molecule in our DFT code, with a search for lower electronic states, 2 runs (4 to 13 atoms): 31 to 38 s each on 8 vCPUs (AMD EPYC).", "a run of our DFT code that needed more memory (13 atoms): 41 s on 8 vCPUs (AMD EPYC).", "ωB97M-V single point of a molecule in our DFT code, with a search for lower electronic states (13 atoms): 18 s on one H200.", "r²SCAN+rVV10 single point of a molecule in our DFT code, with a search for lower electronic states, 2 runs (30 atoms): 113 to 140 s each on 16 vCPUs (AMD EPYC 9755).", "rev-vdW-DF2 single point of a molecule in our DFT code, with a search for lower electronic states (30 atoms): 71 s on 16 vCPUs (AMD EPYC 9755).", "RPBE single point of a molecule in our DFT code, with a search for lower electronic states (30 atoms): 47 s on 16 vCPUs (AMD EPYC 9755).", "HSE06-D3(BJ) single point of a molecule in our DFT code, with a search for lower electronic states (30 atoms): 14 s on one H100.", "ωB97M-V single point of a molecule in our DFT code, with a search for lower electronic states (30 atoms): 29 s on one H100.", "ωB97M-V single point of a molecule in our DFT code, with a search for lower electronic states (4 atoms): 78 s on 8 vCPUs (AMD EPYC).", "r²SCAN+rVV10 single point of the bulk crystal in our DFT code, with a search for lower electronic states (8 atoms): 7 s on 16 vCPUs (AMD EPYC).", "rev-vdW-DF2 single point of the bulk crystal in our DFT code, with a search for lower electronic states (8 atoms): 5 s on 16 vCPUs (AMD EPYC).", "RPBE single point of the bulk crystal in our DFT code, with a search for lower electronic states (8 atoms): 5 s on 16 vCPUs (AMD EPYC).", "HSE06-D3(BJ) single point of the bulk crystal in our DFT code, with a search for lower electronic states (8 atoms): 97 s on 16 vCPUs (AMD EPYC).", "ωB97M-V single point of the bulk crystal in our DFT code, with a search for lower electronic states (8 atoms): 18 s on one H200."]}